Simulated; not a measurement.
{"formula": "BaScIO6", "space_group": "P312", "property": "effective masses", "method": {"name": "r²SCAN without spin–orbit coupling or phonons, as the bare bands' conductivity masses, averaged over each edge's carriers at 300 K", "program": "The DFT code and BoltzTraP2 26.3.1", "known_error": "We have no test on bands as narrow as its holes', whose masses depend strongly on the functional, and whose real carriers often hop as small polarons, while in our tests the electrons' masses of 12 semiconductors were 8% off HSE06's."}, "notes": ["A carrier's mass is the harmonic mean over directions.", "The distance to the next band is the least at one k-point, among the states within 0.1 eV of the edge.", "The remaining notes are on the crystal's structure and ground state.", "The gap in r²SCAN is typically 20 to 30% too narrow, by our tests."], "values": {"electron_mass_mₑ": 0.72, "electron_masses_by_direction_mₑ": {"in the ab plane": 0.66, "along c": 0.9}, "electron_density_of_states_mass_mₑ": 0.7, "effective_density_of_conduction_states_at_300_K_per_cm3": 1.5e+19, "conduction_bottom_at": "Γ", "distance_to_the_next_conduction_band_eV": 2.76, "hole_mass_mₑ": 6.9, "hole_masses_by_direction_mₑ": {"in the ab plane": 8.0, "along c": 5.4}, "hole_density_of_states_mass_mₑ": 11, "effective_density_of_valence_states_at_300_K_per_cm3": 9.2e+20, "valence_top_at": "Γ", "distance_to_the_next_valence_band_eV": 0.1}, "structure": {"cell": {"a": 5.383, "c": 5.669}, "sites": [["Ba", "1a", 0, 0, 0], ["Sc", "1d", "1/3", "2/3", 0.5], ["I", "1f", "2/3", "1/3", 0.5], ["O", "6l", 0.3979, 0.031, 0.6908]], "relaxed_in": "r²SCAN", "starting_structure": "a calculated one, made by putting other elements into a structure from the Materials Project or the Crystallography Open Database and relaxing it with the learned potential PET-OMat"}, "ground_state": {"method": "r²SCAN", "program": "dft", "energy_above_hull_meV_per_atom": 0, "magnetic_order": "none"}, "run_times": {"this_property": ["r²SCAN single point with band energies, 3 runs (9 atoms, 81 k-points): from 9 s (bands at 29 k-points) to 20 s (bands at 122 k-points) on 4 vCPUs (AMD EPYC), summing to 43 s.", "r²SCAN single point with band energies, 2 runs (9 atoms, 81 k-points, bands at 320 k-points): 10 to 15 s each on 16 vCPUs (AMD EPYC).", "BoltzTraP2, band interpolation and Boltzmann transport (9 atoms, 4 bands, 180 irreducible k-points): 6 s on 4 vCPUs (Intel Xeon).", "Together these used 9.9 vCPU-minutes."]}}